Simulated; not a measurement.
{"formula": "RbBaNbS4", "space_group": "P2_1/m", "property": "electric field gradients and quadrupole couplings", "method": {"name": "r²SCAN+rVV10", "program": "dft", "known_error": "In our tests on 74 crystals, 83 quadrupole couplings of various elements lay typically 10% from the measured ones, and within 25% four times in five, though small ones can be far off."}, "notes": ["The gradients are for atoms at rest. Vzz is the tensor's principal value of largest size. A coupling is the size of eQVzz/h, for the isotope's tabulated quadrupole moment Q (Stone, IAEA, INDC(NDS)-0833, 2021). A site's number counts its element's sites in the structure's order.", "The remaining notes are on the crystal's structure and ground state.", "The gap in r²SCAN+rVV10 is typically 20 to 30% too narrow, by our tests."], "caution": "Some of these results are doubtful; see the notes after them.", "values": {"sites": {"Rb": {"Vzz_1e21_V_per_m2": 1.08, "asymmetry": 0.59, "isotope": "87Rb", "quadrupole_coupling_size_MHz": 3.49, "highest_NQR_line_MHz": 1.84}, "Ba": {"Vzz_1e21_V_per_m2": -5.56, "asymmetry": 0.94, "isotope": "137Ba", "quadrupole_coupling_size_MHz": 31.7, "highest_NQR_line_MHz": 18.0}, "Nb": {"Vzz_1e21_V_per_m2": -4.03, "asymmetry": 0.23, "Vzz_axis": "at 58° to its shortest bond (to S)", "isotope": "93Nb", "quadrupole_coupling_size_MHz": 31.2, "highest_NQR_line_MHz": 5.17}, "S1": {"Vzz_1e21_V_per_m2": -1.01, "asymmetry": 0.67, "isotope": "33S", "quadrupole_coupling_size_MHz": 1.7, "highest_NQR_line_MHz": 0.91}, "S2": {"Vzz_1e21_V_per_m2": -0.68, "asymmetry": 0.86, "isotope": "33S", "quadrupole_coupling_size_MHz": 1.15, "highest_NQR_line_MHz": 0.64}, "S3": {"Vzz_1e21_V_per_m2": -1.16, "asymmetry": 0.24, "isotope": "33S", "quadrupole_coupling_size_MHz": 1.95, "highest_NQR_line_MHz": 0.986}}}, "structure": {"cell": {"a": 7.173, "b": 6.92, "c": 9.107, "beta": 108.1}, "sites": [["Rb", "2e", 0.2034, 0.25, 0.4271], ["Ba", "2e", 0.2694, 0.25, 0.9507], ["Nb", "2e", 0.7007, 0.25, 0.7973], ["S", "2e", 0.8776, 0.25, 0.0535], ["S", "2e", 0.9032, 0.25, 0.6486], ["S", "4f", 0.5041, 0.008, 0.2489]], "relaxed_in": "r²SCAN+rVV10", "starting_structure": "a calculated one from the Alexandria database"}, "ground_state": {"method": "r²SCAN+rVV10", "program": "dft", "energy_above_hull_meV_per_atom": 23, "magnetic_order": "none"}, "notes_on_the_results": {"notes": ["By Löwdin's projections, Nb's d orbitals hold 3.87 electrons, and dxy + dx²−y² − (dxz + dyz)/2 − dz² is −0.07, with z along the axis of Vzz. These counts move charge from anions to cations, so they compare only between sites with like neighbours, and to about 0.03 electron. A positive imbalance makes Vzz more positive, but uneven p orbitals, which aren't counted, often outweigh it.", "Where the asymmetry is near 1, Vzz's sign and axis say little.", "The remaining notes are on the crystal's structure and ground state.", "The crystal lies 23 meV per atom above another structure of this formula, one built by analogy with a form of RbBaTaS₄, in space group Pnma."]}, "run_times": {"this_property": ["r²SCAN+rVV10 single point with electric field gradients (14 atoms, 96 k-points): 21 s on 16 vCPUs (Intel Xeon).", "r²SCAN+rVV10 single point (14 atoms, 96 k-points): 17 s on 16 vCPUs (Intel Xeon).", "Together these used 10 vCPU-minutes."]}}